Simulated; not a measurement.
{"formula": "InAl3P4", "space_group": "P-43m", "property": "self-trapping of a carrier as a small polaron", "of": {"carrier": "electron"}, "method": {"name": "r²SCAN supercell at one k-point, searched from several distortions in PBEsol, with the carrier's self-interaction avoided by taking its energy from an orbital of the distorted, neutral cell and its forces from a run with a twentieth of it", "program": "VASP 6.6.1, with our DFT code for the permittivities", "known_error": "In 34 cases in oxides and halides, of which only three were free holes, it agreed with measurement on whether a carrier traps itself."}, "notes": ["A starting distortion around a single atom was calculated for In and Al, and for no other element.", "The remaining notes are on the crystal's structure and ground state.", "The gap in r²SCAN is typically 20 to 30% too narrow, by our tests."], "values": {"trapping_energy_eV": 0.0}, "structure": {"cell": {"a": 5.58}, "sites": [["In", "1a", 0, 0, 0], ["Al", "3c", 0, 0.5, 0.5], ["P", "4e", 0.261, 0.261, 0.261]], "relaxed_in": "r²SCAN", "starting_structure": "an ordered model of a disordered alloy, made by putting other elements into a structure from the Materials Project or the Crystallography Open Database and relaxing it with the learned potential PET-OMat"}, "ground_state": {"method": "r²SCAN", "program": "our DFT code", "energy_above_hull_meV_per_atom": 12, "magnetic_order": "none"}, "notes_on_the_results": {"notes": ["The supercell has 48 atoms, and its images lie 9.7 Å apart. In that cell, at one mean-value k-point, away from Γ, VASP relaxed two starting distortions with PBEsol, in which none bound the electron, and then the likeliest of them with r²SCAN. In r²SCAN, at that k-point, the undistorted cell's lowest empty orbital is 46% on Al, 31% on In and 24% on P, counting only what lies within spheres about the atoms, which would miss much of it if it is s-like.", "No self-trapped electron was found. From the likeliest starting structure it spread too far to count as localised in both functionals, even when the forces that it exerts on the atoms were artificially increased. So the trapping energy is given as 0. A large polaron, wider than the cell, isn't ruled out."]}, "run_times": {"this_property": ["Our DFT code, r²SCAN single point (8 atoms, 54 k-points): 6 s on 4 vCPUs (AMD EPYC).", "Our DFT code, r²SCAN DFPT Γ-point phonons, permittivity and Born charges with their ground state (8 atoms, 5×5×5 k-mesh, 5×5×5 k-mesh for the density and further k-points of its own for the field's response): 13 s on 16 vCPUs (AMD EPYC).", "pydefect, finite-size charge corrections: 3 s on 4 vCPUs (AMD EPYC)."]}}